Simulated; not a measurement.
{"formula": "ScHfNiIr", "space_group": "F-43m", "property": "Mössbauer parameters", "of": {"nucleus": "193Ir"}, "method": {"name": "r²SCAN", "program": "dft", "known_error": "These runs use the DFT code's usual PAW data, as the ground state did."}, "notes": ["The hyperfine field rests on the calculated magnetic order, leaves out its orbital and dipolar parts, which can be as large, and isn't given as a value. It has hardly been tested at this nucleus, and may be several times off.", "Spin–orbit coupling is left out, which can move the gradients at and beside Hf and Ir. In our tests it moved some heavy elements' by next to nothing, and Bi's in Bi₂Se₃ by over half.", "The gradients are those of the magnetic state, whose order, uneven filling of the orbitals or slight distortion can give a site a gradient or an asymmetry that the structure's symmetry forbids."], "caution": "The crystal's structure or ground state is in some doubt; see the notes after the results.", "values": {"sites": {"Ir": {"isomer_shift_mm_per_s": 2.3, "quadrupole_splitting_mm_per_s": 0.03, "contact_hyperfine_field_T": null}}}, "structure": {"cell": {"a": 6.412}, "sites": [["Sc", "4a", 0, 0, 0], ["Hf", "4b", 0.5, 0.5, 0.5], ["Ni", "4c", 0.25, 0.25, 0.25], ["Ir", "4d", 0.75, 0.75, 0.75]], "relaxed_in": "r²SCAN", "starting_structure": "a calculated one from the Alexandria database"}, "ground_state": {"method": "r²SCAN", "program": "dft", "energy_above_hull_meV_per_atom": 24, "magnetic_order": "antiferromagnetic", "kind_of_order_is_decided_in_this_method": false}, "notes_on_the_results": {"notes": ["The parameters are for atoms at rest. Velocities are for the γ ray of 73 keV. The splitting has the sign of eQVzz, for the ground level's tabulated quadrupole moment Q of +751 mb (Stone, IAEA, INDC(NDS)-0833, 2021).", "At Ir, a coarser mesh of k-points changes the quadrupole splitting by 0.02 mm/s.", "So its gradient, in 10²¹ V/m², isn't given as a value: Vzz = +0.20 along ⟨111⟩ (along its bonds to Hf and Sc) and η = 0.", "At Ir the calculation gives a contact hyperfine field of size 0.8 T.", "By Löwdin's projections in the DFT code, Ir's d orbitals hold 8.03 electrons, and dxy + dx²−y² − (dxz + dyz)/2 − dz² is 0.00, with z along the axis of Vzz. These counts move charge from anions to cations, so they compare only between sites with like neighbours, and to about 0.03 electron. A positive imbalance makes Vzz more positive, but uneven p orbitals, which aren't counted, often outweigh it.", "The isomer shift is against Ir metal, from the density at the nucleus by a straight line that is fitted to the measured shifts of 7 sites. So few sites make the known error itself unsure, and five of them are complex ions, which we calculated in salts of our own choice.", "The structure's symmetry would allow no gradient at Ir, but the magnetic order, or a distortion too slight to be shown, breaks that symmetry.", "The remaining notes are on the crystal's structure and ground state.", "The magnetic order is undecided, since the lowest states are too close to rank with confidence. Only some starts reach its moments, and DFT often gives such a metal moments that the real one lacks, so this one's may not be real."]}, "run_times": {"this_property": ["r²SCAN single point with electric field gradients (8 atoms, 2,916 k-points, spin-polarised): 3.5 min on 16 vCPUs (Intel Xeon).", "r²SCAN single point with electric field gradients on a coarser k-mesh as a check (8 atoms, 1,372 k-points, spin-polarised): 4.6 min on 4 vCPUs (Intel Xeon).", "r²SCAN single point (8 atoms, 1,728 k-points, spin-polarised): 79 s on 16 vCPUs (AMD EPYC).", "Together these used 96 vCPU-minutes."]}}